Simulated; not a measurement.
{"fragment": "MoOBr3", "formula": "MoOBr3", "face": "Mo₅Si₃(110)", "about": "Part of a network of reactions for the thermal atomic layer deposition of Mo5Si3 on itself. The slab was cut from the crystal at rev-vdW-DF2's lattice (a = 9.661, c = 4.905 Å), and is 6.8 Å thick, with its lowest 39% of atoms held and Si outermost. In rev-vdW-DF2 it had the lowest surface energy of 18 endings of 3 low-index faces that aren't polar, each in its smallest cell, at chemical potentials midway between those of the film's equilibria with its two neighbouring solids. In rev-vdW-DF2's tests of this slab with Cl, CO and an adatom, a finer k-mesh than the energies' moved an energy of adsorption by up to 0.01 eV (0.7%), a wider cell (where the site was the same) by 0.010 eV (0.5%), and more held layers by 0.11 eV (5.8%), where the percentages are of those energies' mean size.", "method": "Plane-wave PAW DFT. rev-vdW-DF2 made the structures and vibrations, from starts that learned potentials proposed, and r²SCAN+rVV10, optB88-vdW and RPBE are single points on those structures. optB88-vdW is close kin to rev-vdW-DF2, so their agreement shows little, and RPBE has no dispersion, so it binds large fragments too weakly. A star marks what is adsorbed. Each fragment is alone in its cell on a clean face, where a film that grows is crowded and rough. Energies are electronic, with no zero-point energy unless they say so. The slab is Mo30Si24, with its lowest 21 atoms held, in a cell of 1.01 nm² by 22.5 Å, with a dipole correction. Its k-mesh is 2×2 shifted for structures and 3×3 for energies, which are extrapolated from a Gaussian smearing of 0.2 eV. Each energy had a search for lower electronic states. rev-vdW-DF2's also tested for a magnet, and the other methods have spin only where it found one. Free molecules and solids were relaxed in rev-vdW-DF2 too, in cells and meshes of their own, and each method has one cutoff for them and the slab. Atoms count as bonded within 1.22 times the sum of their covalent radii plus 0.1 Å, and hollows of different stacking aren't told apart. Wavenumbers are with the slab held still, so by the reduced mass the stretch of a bond to one of its atoms is too low, by up to about half where that atom is much the lighter.", "search": "The learned potential PET-MAD relaxed 112 starts, which were made by docking it at random sites. It then tried 96 changes to the lowest. Another learned potential relaxed 144 more starts. DFT relaxed 2 of the proposed structures.", "known_errors": ["Against 9 binding energies of H, O and small molecules on Ru, Rh and Ir, derived from measurements, the mean absolute error was 0.33 eV (29% of the mean size) in rev-vdW-DF2, 0.49 (43%) in r²SCAN+rVV10, 0.33 (29%) in optB88-vdW and 0.29 (25%) in RPBE. In rev-vdW-DF2, all of them were too strong. RPBE's error is mostly that of NH₃ and two alkanes, which it binds too weakly or not at all. In rev-vdW-DF2, 7 differences between them of over 0.2 eV (0.61 on average) were 25% off, and 100% had the right sign. So rev-vdW-DF2 missed our pass mark (0.2 eV and 25%, with differences under 50% off and 85% right in sign). Trends between faces are barely tested. No measured case had a halogen, a precursor or a large ligand, or was on Mo or a compound.", "In all 26 whole reactions that were checked against tabulated enthalpies (of metal halides, carbonyls and RuO₄), all four methods put the way from the gaseous precursor to the film too far uphill, by a mean 1.6 to 1.9 eV a molecule (47% to 57% of the mean size). Their spread doesn't show this error, and how it's shared among the steps is unknown.", "A random 75 early fragments were searched again, about three times as hard and from another seed. In rev-vdW-DF2 that found a state over 0.1 eV lower (3% of a mean formation energy) in 6 of them, by at most 0.8 eV. The larger ones among them had had about 50 to 65 starts on PET-MAD, where later ones have 112."], "first_starts_that_became_something_else_on_PET-MAD": {"MoOBr2* + Br*": 33, "MoOBr* + 2 Br*": 8, "MoBr3* + O*": 2, "MoO* + 3 Br*": 1}, "adsorption_energy_eV": {"reaction": "MoOBr3(g) → MoOBr3*", "unpaired_electrons_in_the_gas": 1, "rev-vdW-DF2": -3.66, "r²SCAN+rVV10": -3.82, "optB88-vdW": -3.55, "RPBE": -1.78, "range": "2.04 eV, 64% of their mean size (0.27 eV without RPBE)", "signs": "agree"}, "formation_energy_eV": {"reaction": "Mo(solid) + 3 HBr(g) + H2O(g) → MoOBr3* + 2.5 H2(g)", "rev-vdW-DF2": -4.35, "r²SCAN+rVV10": -4.58, "optB88-vdW": -4.57, "RPBE": -2.7, "range": "1.88 eV, 46% of their mean size (0.23 eV without RPBE)", "signs": "agree"}, "desorption": {"about": "Whole, by detailed balance with an ideal gas, assuming that every collision sticks with no barrier, on 15 sites a nm². It may react sooner. The adsorbate's atoms vibrate harmonically on a rigid slab, with imaginary modes and those under 50 cm⁻¹ raised to that, which understates the entropy of what is loosely bound.", "°C": [200, 300, 400], "rev-vdW-DF2_zero_point_change_on_adsorbing_eV": 0.03, "free_energy_of_adsorption_at_10_Pa_eV": {"rev-vdW-DF2": [-2.06, -1.74, -1.42], "r²SCAN+rVV10": [-2.22, -1.9, -1.58], "optB88-vdW": [-1.95, -1.63, -1.31], "RPBE": [-0.18, 0.14, 0.46]}, "log10_rate_constant_per_s": {"rev-vdW-DF2": [-18.3, -11.7, -7.1], "r²SCAN+rVV10": [-20.0, -13.1, -8.3], "optB88-vdW": [-17.1, -10.7, -6.2], "RPBE": [1.7, 4.8, 7.0], "range": [21.7, 17.9, 15.3], "range_without_RPBE": [2.9, 2.4, 2.1]}}, "in_rev-vdW-DF2": {"bonded": "Mo to 3 Mo and 3 Si; Br to 2 Mo (×2); O to 1 Si", "bonds_to_the_slab_Å": {"Mo1–Si(s)": [2.44, 2.54, 2.61], "Mo1–Mo(s)": [3.05, 3.12, 3.26], "Br2–Mo(s)": [2.65, 2.68], "Br4–Mo(s)": [2.6, 2.63], "O5–Si(s)": [1.64]}, "own_bonds_Å": {"Mo1–Br2": 2.95, "Mo1–Br3": 2.52, "Mo1–Br4": 2.73, "Mo1–O5": 2.03}, "bader_charge_e": -1.63, "bader_charges_e": {"Mo1": 0.94, "Br2": -0.42, "Br3": -0.43, "Br4": -0.4, "O5": -1.32}, "work_function_eV": {"clean": 4.92, "with_it": 5.58}, "d_band_centre_of_the_bonded_atoms_when_clean_eV": -0.34, "largest_move_of_a_slab_atom_Å": 0.19, "wavenumbers_cm-1": "27 67 72 84 101 117 128 156 165 176 188 241 250 421 698", "poses_and_their_eV_above_it_on_the_structures_mesh": [["Mo to 3 Mo and 3 Si; Br to 2 Mo (×2); O to 1 Si", 0.0], ["Mo to 3 Mo and 3 Si; Br to 2 Mo; Br to 1 Si; O to 2 Mo and 1 Si", 0.08]], "structure_Å": "Mo1 0.00 0.00 1.00; Br2 -2.88 0.51 1.37; Br3 0.55 -0.29 3.44; Br4 0.47 -2.67 1.31; O5 -0.04 1.95 1.57; Mo(s) 0.52 0.70 -1.99; Si(s) -1.16 -1.05 -1.00; Mo(s) -2.11 1.56 -0.93; Mo(s) 1.58 -1.80 -0.88; Si(s) 2.18 0.65 0.10; Si(s) 0.42 2.39 0.05; Mo(s) -3.88 -0.41 -0.93; Mo(s) -0.28 -3.76 -0.96"}, "run_times": ["a search for a fragment's poses with the learned potential PET-MAD (59 atoms): 705 s on 16 vCPUs (Intel Xeon).", "relaxations with a learned potential, and not DFT (59 atoms): 24 s on one shared H100.", "rev-vdW-DF2 relaxation of a slab, 3 runs (54 to 59 atoms): 20 to 459 s each on 16 vCPUs (AMD EPYC, Intel Xeon).", "rev-vdW-DF2 single point on a slab, with a search for lower electronic states, 4 runs (54 to 59 atoms): 14 to 366 s each on 16 vCPUs (AMD EPYC, Intel Xeon).", "r²SCAN+rVV10 single point on a slab, with a search for lower electronic states, 2 runs (54 to 59 atoms): 105 to 119 s each on 16 vCPUs (Intel Xeon).", "optB88-vdW single point on a slab, with a search for lower electronic states, 2 runs (54 to 59 atoms): 19 to 40 s each on 16 vCPUs (AMD EPYC).", "RPBE single point on a slab, with a search for lower electronic states, 2 runs (54 to 59 atoms): 16 to 22 s each on 16 vCPUs (AMD EPYC, Intel Xeon).", "rev-vdW-DF2 force constants of an adsorbate by finite differences in the DFT code (59 atoms): 520 s on 16 vCPUs (Intel Xeon)."]}